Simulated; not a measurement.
{"formula": "Sc2Cr4Fe3C3", "space_group": "C2/c", "property": "plasma frequency and Fermi velocity", "method": {"name": "r²SCAN", "program": "The DFT code and BoltzTraP2 26.3.1", "known_error": "In our tests on 28 metals, its plasma frequencies missed the measured ones by 13% in the median and were mostly too high, most of all in the magnets Fe and FeSn, at 1.7 and 2.6 times the measured."}, "notes": ["BoltzTraP2 interpolated the bands from 974 irreducible k-points. The sums over the Fermi surface are at 300 K, without spin–orbit coupling. The plasma frequency is Drude's, unscreened. All electrons are taken to have one mean free path λ, which isn't calculated. Correlations that make electrons heavier are left out.", "These are the figures of the magnetic order that is given, and can change much with that order.", "The remaining notes are on the crystal's structure and ground state.", "r²SCAN puts the magnetic metals Cr, Fe and Co too low in energy beside many of their compounds, so one that has been made can seem unstable, most of all where that element is among its competing phases.", "r²SCAN can give a metal moments that are too large, or that the real one lacks, and can choose the wrong order."], "caution": "The crystal's structure or ground state is in some doubt; see the notes after the results.", "values": {"plasma_frequency_eV": 1.22, "rms_fermi_velocity_1e5_m_per_s": 1.04, "resistivity_times_mean_free_path_1e-16_ohm_m2": 37.5, "lowest_plasma_frequency_eV": 0.77, "highest_plasma_frequency_eV": 1.48, "resistivity_times_mean_free_path_along_best_axis_1e-16_ohm_m2": 27.8, "resistivity_times_mean_free_path_along_worst_axis_1e-16_ohm_m2": 72.9}, "structure": {"cell": {"a": 8.767, "b": 5.075, "c": 13.01, "beta": 103.57}, "sites": [["Sc", "8f", 0.0393, 0.0814, 0.8788], ["Cr", "8f", 0.1092, 0.4037, 0.0777], ["Cr", "8f", 0.2296, 0.4219, 0.4222], ["Fe", "4e", 0, 0.4165, 0.25], ["Fe", "8f", 0.2489, 0.1618, 0.2504], ["C", "4c", 0.25, 0.25, 0], ["C", "8f", 0.0871, 0.2605, 0.5002]], "relaxed_in": "r²SCAN", "starting_structure": "a calculated one from the Open Quantum Materials Database"}, "ground_state": {"method": "r²SCAN", "program": "dft", "energy_above_hull_meV_per_atom": 109, "magnetic_order": "antiferromagnetic", "kind_of_order_is_decided_in_this_method": false}, "notes_on_the_results": {"notes": ["The plasma frequency is 1.48 eV at 2° from a, 1.31 along b and 0.77 at 2° from the normal to the ab plane, with a root mean square of 1.22. On their own k-mesh, these sums have 0.63 states per eV and atom at the Fermi level.", "The resistivity times λ is 27.8 × 10⁻¹⁶ Ω m² along a, 33.1 along b and 72.9 normal to the ab plane, with a harmonic mean of 37.5.", "The remaining notes are on the crystal's structure and ground state.", "The magnetic order is undecided, since the lowest states are too close to rank with confidence.", "In its magnetic order, a distortion shifts atoms by up to 0.02 Å, which is averaged out in the structure that is given."]}, "run_times": {"this_property": ["r²SCAN single point with band energies, 8 runs (24 atoms, 300 k-points, spin-polarised): from 2.8 min (bands at 324 k-points) to 11 min (bands at 325 k-points) on 16 vCPUs, summing to 35 min.", "BoltzTraP2, band interpolation and Boltzmann transport, 3 runs (24 atoms, 20 bands): from 7 s (386 irreducible k-points) to 10 s (974 irreducible k-points) on 4 vCPUs (Intel Xeon), summing to 25 s.", "Together these used 9.2 vCPU-hours."]}}